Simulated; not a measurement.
{"material": "amorphous As₂₁Ge₂₁S₅₈", "nominal_atomic_percent": {"As": 21.0, "Ge": 21.0, "S": 58.0}, "how_its_cells_were_made": "A learned potential (a NEP) cooled 6 melts of about 100 atoms (starting temperature 1200 K) at 0.7 K/ps, under 0.3 GPa, and another, PET-MAD, annealed them. VASP, in r²SCAN+rVV10 without spin, then relaxed each glass's atoms and volume at 0 K. The melts were cooled under a load, which was chosen to bring six trial glasses near their measured densities. So fast a quench leaves more disorder than a real glass has, and the composition may really crystallise or unmix.", "cell": "Number 3 of 6. One cell's values scatter about the glass's.", "atoms_in_the_cell": {"As": 20, "Ge": 20, "S": 56}, "structure": {"method": "A learned potential's quench, last relaxed in r²SCAN+rVV10 by our DFT code.", "cubic_cell_side_angstrom": 13.665, "positions_angstrom": {"As": [[11.82, 12.52, 13.49], [4.25, 5.46, 5.49], [12.51, 11.51, 11.31], [10.4, 12.47, 10.47], [5.11, 2.93, 1.42], [5.76, 11.34, 8.78], [6.57, 0.32, 5.58], [7.32, 6.75, 11.83], [3.2, 1.56, 5.62], [9.25, 9.16, 4.74], [12.57, 0.99, 8.89], [8.26, 9.14, 2.41], [2.45, 9.88, 0.83], [4.37, 8.51, 13.59], [5.25, 2.07, 4.35], [3.69, 9.98, 9.44], [8.9, 5.72, 10.09], [10.95, 11.49, 8.26], [9.95, 7.35, 1.87], [2.21, 11.98, 5.96]], "Ge": [[3.89, 10.19, 5.67], [11.39, 10.4, 1.96], [1.75, 2.69, 2.45], [9.7, 0.75, 6.76], [13.26, 4.24, 7.68], [13.1, 3.31, 0.83], [5.04, 1.18, 9.98], [0.71, 8.81, 5.55], [5.28, 7.7, 3.75], [6.88, 2.44, 12.67], [9.94, 8.93, 10.92], [4.99, 9.49, 11.44], [12.18, 6.81, 5.43], [3.66, 12.4, 12.04], [9.26, 1.28, 3.48], [13.55, 4.47, 11.28], [1.3, 7.47, 12.11], [2.31, 5.81, 9.25], [5.73, 4.67, 9.89], [9.61, 3.14, 1.22]], "S": [[7.56, 5.04, 8.45], [11.88, 8.3, 1.41], [11.35, 4.53, 1.45], [4.79, 13.35, 8.32], [1.99, 4.12, 10.69], [6.68, 8.41, 10.45], [1.23, 7.67, 9.89], [9.22, 7.75, 12.71], [1.41, 5.4, 7.24], [2.41, 11.53, 10.38], [7.82, 1.89, 6.58], [5.72, 11.56, 12.04], [12.62, 8.39, 6.92], [8.83, 3.59, 12.86], [8.85, 10.88, 10.77], [4.38, 6.29, 8.78], [3.31, 1.53, 1.42], [12.64, 12.81, 7.55], [1.2, 4.55, 1.35], [5.19, 3.84, 12.92], [3.64, 0.93, 11.72], [10.84, 10.61, 4.12], [2.0, 3.23, 4.59], [0.67, 10.86, 4.68], [4.65, 9.84, 3.56], [8.45, 3.37, 3.12], [10.1, 7.01, 4.39], [2.7, 8.43, 6.46], [10.01, 11.29, 0.47], [12.12, 9.34, 11.0], [10.48, 1.81, 8.54], [10.18, 1.02, 1.46], [5.96, 3.98, 5.31], [13.11, 11.72, 1.56], [3.22, 6.7, 12.97], [6.96, 7.3, 2.32], [7.16, 1.34, 10.76], [10.94, 1.1, 4.94], [7.79, 13.32, 3.77], [9.62, 7.67, 9.12], [5.86, 10.54, 6.66], [13.52, 1.54, 2.12], [6.48, 1.21, 0.81], [3.79, 6.15, 3.29], [2.92, 13.36, 4.31], [2.78, 12.07, 0.41], [11.75, 4.72, 6.07], [0.18, 2.11, 7.38], [13.2, 6.19, 12.64], [5.81, 7.13, 5.81], [9.17, 12.27, 7.09], [0.79, 9.41, 13.04], [12.16, 4.69, 9.55], [4.54, 2.95, 8.78], [0.23, 7.19, 4.07], [12.94, 2.61, 12.37]]}}, "density": {"method": "The volume that VASP's r²SCAN+rVV10 gave after the learned potential's quench.", "known_error": "It was about 4% under the measured density in 32 chalcogenide glasses and films.", "g_per_cm3": 3.09}, "thermal_conductivity": {"method": "Calculated by the harmonic theory of Allen and Feldman, in r²SCAN+rVV10 without spin, by our plane-wave PAW DFT code. That relaxed the cell's atoms again at its volume, to 0.003 eV/Å, and found its force constants by perturbation theory, at 300 eV and Γ. They were interpolated to 4×4×4 wavevectors, with the long-ranged forces of the Born charges. A mode's diffusivity sums its couplings to the others by the heat flux, and we gave that sum's delta function a Gaussian's standard deviation of 0.61 meV, which is four spacings of the lower half of the modes. The modes have Bose–Einstein statistics, and the structure is frozen at every temperature. Anharmonicity, the long free paths of sound waves, any electrons' heat and a film's interfaces are left out.", "known_error": "It usually reads low, and it failed its check on changes. For about 35 chalcogenide glasses and films at room temperature, it gave a median of about 0.75 of the measured value, and 0.6 to 1.15 for eight in ten. Most bulk selenides read about 0.7, as did Ge₂Sb₂Te₅, the best-measured film, while one laboratory's films and two Te-rich glasses mostly read high. It followed the changes among bulk Ge–Ga–Se glasses, but among like tellurides it did worse than assuming none. Other temperatures are unchecked, and many such glasses soften or crystallise below 600 K.", "at_300_k_w_per_m_k": 0.197, "along_x_y_and_z_at_300_k_w_per_m_k": [0.214, 0.204, 0.172], "by_temperature_w_per_m_k": {"100 K": 0.159, "150 K": 0.178, "200 K": 0.187, "250 K": 0.193, "300 K": 0.197, "400 K": 0.2, "500 K": 0.202, "600 K": 0.203}}, "dielectric_response": {"method": "Perturbation theory in r²SCAN+rVV10 by our DFT code, on one shifted k-point, with the ions' part from the harmonic modes at Γ. One soft mode can dominate that part in a cell.", "known_error": "These weren't checked against measurements, and defect levels in a quenched cell's gap can inflate them. In 99 chalcogenide cells the electronic constant was a median 6% above that of a method in VASP, and the static one 9%.", "electronic_dielectric_constant": 5.59, "static_dielectric_constant": 8.63, "mean_born_charges_e": {"As": 1.18, "Ge": 2.52, "S": -1.32}}, "run_times": ["r²SCAN+rVV10 relaxation, perturbation theory with a field and Allen–Feldman sums in our DFT code (96 atoms): 571 s on 16 vCPUs (AMD EPYC)."]}